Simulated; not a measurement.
{"formula": "NaAuH3", "space_group": "P-1", "property": "band gap", "method": {"name": "HSE06, without phonons or spin–orbit coupling, but for the values that name the coupling", "program": "dft", "known_error": "In our tests on 150 semiconductors to which it gave 1 to 4 eV, HSE06 missed the measured gap by 0.3 eV on average, and was up to about 1 eV too narrow in ionic ones."}, "notes": ["HSE06's band edges were sought on its k-mesh, at points where the ground state's bands lie at or near their edges, and where its own levels pointed to a narrower gap. So a place that symmetry doesn't fix is usually taken from those bands, and is only rough.", "The change that spin–orbit coupling makes to the gap is from HSE06 made self-consistent with it.", "In our tests on 16 gaps under 4 eV, HSE06 with the coupling was 0.2 eV narrower than measured on average, and it can be 1 eV narrower in an ionic crystal.", "Coordinates of k are in the reciprocal axes of the conventional cell."], "caution": "The crystal's structure or ground state is in some doubt; see the notes after the results.", "structure": {"cell": {"a": 3.547, "b": 5.293, "c": 7.266, "alpha": 74.37, "beta": 86.2, "gamma": 91.03}, "sites": [["Na", "2i", 0.2258, 0.3298, 0.2319], ["Au", "2i", 0.2734, 0.1502, 0.8156], ["H", "2i", 0.0367, 0.4443, 0.5406], ["H", "2i", 0.2584, 0.3945, 0.9136], ["H", "2i", 0.2917, 0.9311, 0.6927]], "relaxed_in": "r²SCAN+rVV10", "starting_structure": "a calculated one from the Alexandria database"}, "values": {"band_gap_eV": 2.55, "gap_type": "indirect", "valence_top_at": "near k = (0.4, −0.34, 0)", "conduction_bottom_at": "near k = (0.47, −0.18, 0.34)", "least_direct_gap_eV": 2.71, "least_direct_gap_at": "near k = (0.48, 0.45, 0.5)", "band_gap_with_spin_orbit_eV": 2.42, "least_direct_gap_with_spin_orbit_eV": 2.55}, "ground_state": {"method": "r²SCAN+rVV10", "program": "dft", "energy_above_hull_meV_per_atom": 38, "band_gap_eV": 2.1, "band_gap_with_spin_orbit_eV": 1.96, "magnetic_order": "none"}, "notes_on_the_results": {"notes": ["The remaining notes are on the crystal's structure and ground state.", "The crystal's strongest bonds, judged by their lengths, formed layers before its relaxation, and now form a three-dimensional network."]}, "run_times": {"this_property": ["HSE06 single point with band energies, 2 runs (10 atoms): 11 s (30 k-points, bands at 5 k-points) and 23 s (84 k-points, bands at 14 k-points) on 16 vCPUs.", "HSE06+SOC single point with band energies (10 atoms, 30 k-points, bands at 5 k-points): 78 s on 16 vCPUs (Intel Xeon).", "Together these used 30 vCPU-minutes."]}}